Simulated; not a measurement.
{"formula": "Rb4La3PuSe8", "space_group": "R-3m", "property": "refractive index and optical absorption", "method": {"name": "r²SCAN+rVV10 by independent particles, moved to HSE06's gap, without excitons, local fields, phonons or spin–orbit coupling", "program": "dft", "known_error": "We have no test on magnets, and in our tests on 54 other crystals with direct gaps over 1.2 eV, it missed the refractive index measured below the gap by 3% on average."}, "notes": ["Spin–orbit coupling, which is left out, splits a partly filled f shell, and may change the gap and this spectrum markedly.", "The onsets share the error of HSE06's gap. We have no test on such magnets, and in our tests on four magnetic dioxides of actinides HSE06 missed the measured gap by 0.3 eV on average.", "Coordinates of k are in the reciprocal axes of the conventional cell.", "The remaining notes are on the crystal's structure and ground state.", "A partly filled 5f shell has several states in r²SCAN, and a calculation can end in one that is up to 0.1 eV per atom above the lowest, with another gap and another ranking of the magnetic orders.", "r²SCAN puts the filled 5f levels of plutonium too high and the empty ones too low, so the real gap may be much wider than r²SCAN's.", "With spin–orbit coupling a gap in r²SCAN+rVV10 is usually too narrow, so it needn't be nearer the real one than the gap without.", "r²SCAN+rVV10 can choose the wrong magnetic order, or give one to a crystal that really has none."], "caution": "Some of these results are doubtful; see the notes after them.", "values": {"refractive_index_at_long_wavelengths": 2.13, "electronic_permittivity": 4.53, "refractive_index_at_589_nm": 2.22, "refractive_index_at_589_nm_by_polarisation": {"across c": 2.27, "along c": 2.12}, "birefringence_at_long_wavelengths": 0.12, "birefringence_at_589_nm": 0.152, "abbe_number": null, "onset_of_direct_absorption_at_1_per_μm_eV": 2.79, "onset_above_band_gap_eV": 0.3, "onset_of_direct_absorption_at_10_per_μm_eV": 3.82, "direct_absorption_at_589_nm_per_μm": 0, "efficiency_of_an_ideal_solar_cell_0.5_μm_thick_by_direct_absorption_percent": 4.4}, "structure": {"cell": {"a": 8.824, "c": 23.618}, "sites": [["Rb", "3a", 0, 0, 0], ["Rb", "9e", 0.5, 0, 0], ["La", "9d", 0.5, 0, 0.5], ["Pu", "3b", 0, 0, 0.5], ["Se", "6c", 0, 0, 0.2353], ["Se", "18h", 0.1638, 0.8362, 0.5676]], "relaxed_in": "r²SCAN+rVV10", "starting_structure": "a calculated one from the Alexandria database"}, "ground_state": {"method": "r²SCAN+rVV10", "program": "dft", "energy_above_hull_meV_per_atom": 1, "magnetic_order": "ferromagnetic", "kind_of_order_is_decided_in_this_method": false}, "notes_on_the_results": {"notes": ["Every transition is moved up by 1.50 eV, which makes the least direct gap 2.48 eV, as in HSE06. That is also its band gap. The calculated cell is nearly 4 copies of a smaller one, whose bands it folds together, so the least direct gap here may be an indirect gap of that smaller cell.", "The transition across r²SCAN+rVV10's least direct gap, at a point near k = (0.3, 0.3, 0) in this cell's folded zone, is forbidden or nearly so: its Kane energy 2|p|²/m is under 0.01 eV. The first transition at that point whose mean Kane energy is 1 eV or more lies 2.83 eV higher.", "Direct absorption that is under 1 per μm, but can still matter in a thick piece, begins at the least direct gap of 2.48 eV.", "Some polarisation reaches 1 per μm at 2.77 eV, but from 2.87 to 3.04 eV none does, and only at 3.50 eV do they all. By axis, it is first reached at 2.78 eV across c and 3.32 eV along c. In between, the strongest absorption falls back to 0.04 per μm, at 2.98 eV.", "Up to 9 eV, the mean ε₂, smoothed by 0.1 eV, has peaks of 5.1 at 5.1 eV, 6.2 at 5.7 eV and 7.2 at 7.8 eV.", "The mean index rises by 0.0792 from 656 to 486 nm, for an Abbe number of 15.4, which doesn't count, since the crystal absorbs at or near those wavelengths.", "Sunlight (AM1.5G) offers 6.4 mA/cm² above the band gap of 2.48 eV, of which a film 500 nm thick on a mirror, with no reflection at its front, absorbs 2.2. With only the radiative loss of a perfect absorber with that gap, a film's efficiency would be 4.4%. That is as uncertain as the absorption near the edge.", "The shift exceeds the gap that it corrects, so the strength of the absorption near the edge is uncertain. Where that absorption is strong, the index is uncertain too, even at long wavelengths. In a magnet one shift for all transitions is crude, and those within an ion's own shell, which colour many such crystals, are missing. Its magnetic order, with its orbitals, has less symmetry than the given structure, and so adds to any difference between polarisations. Domains, or warmth, would average that part out. With Pu, spin–orbit coupling could lower the edge by anything from almost nothing to about 1.2 eV, and no value from this spectrum is corrected for that. If p, d or f levels of Pu form a band edge, spin–orbit coupling mixes them, which can brighten a weak or forbidden transition, though not one that parity forbids, and can shrink the spread between polarisations. r²SCAN+rVV10 misplaces the f levels of La and Pu, so the transitions from or to them are unreliable.", "The order of its spins splits polarisations that the given structure makes alike, so the spread of the onsets is unsure, and the birefringence may owe something to that order.", "A weaker band lies below the main absorption, and the onset at 1 per μm may be either's.", "The remaining notes are on the crystal's structure and ground state.", "The ground state's moments on plutonium are the spins alone, without the orbital moments that spin–orbit coupling brings. The real moments on plutonium, and their order, may be quite different, or they may vanish.", "The magnetic order is undecided, since the lowest states are too close to rank with confidence."]}, "run_times": {"this_property": ["HSE06 single point with band energies (16 atoms, 16 k-points, bands at 4 k-points, spin-polarised): 11 min on 16 vCPUs (Intel Xeon).", "HSE06 single point with band energies (16 atoms, 16 k-points, bands at 4 k-points, spin-polarised): 6.8 min on 32 vCPUs (Intel Xeon).", "PBEsol+U single point, 2 runs (16 atoms, 9 k-points, spin-polarised): 26 to 50 s each on 4 vCPUs (Intel Xeon).", "PBEsol+U search for the lowest filling of the orbitals (16 atoms, 9 k-points, spin-polarised, light settings): 37 s on 4 vCPUs (Intel Xeon).", "r²SCAN+rVV10 single point with independent-particle optics, 2 runs (16 atoms, 72 k-points, spin-polarised): 3.7 min (1 k-point for the optics, 75 empty bands) and 33 min (140 empty bands, k·p interpolation between the k-points) on 16 vCPUs (Intel Xeon).", "Together these used 17 vCPU-hours."]}}